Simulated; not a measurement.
{"formula": "Ta6Mn5Fe", "space_group": "Immm", "property": "plasma frequency and Fermi velocity", "method": {"name": "r²SCAN", "program": "The DFT code and BoltzTraP2 26.3.1", "known_error": "In our tests on 28 metals, its plasma frequencies missed the measured ones by 13% in the median and were mostly too high, most of all in the magnets Fe and FeSn, at 1.7 and 2.6 times the measured."}, "notes": ["BoltzTraP2 interpolated the bands from 3818 irreducible k-points. The sums over the Fermi surface are at 300 K, without spin–orbit coupling, averaged over magnetic domains. The plasma frequency is Drude's, unscreened. All electrons are taken to have one mean free path λ, which isn't calculated. Correlations that make electrons heavier are left out.", "These are the figures of the magnetic order that is given, and can change much with that order.", "The remaining notes are on the crystal's structure and ground state.", "r²SCAN puts the magnetic metals Cr, Fe and Co too low in energy beside many of their compounds, so one that has been made can seem unstable, most of all where that element is among its competing phases.", "r²SCAN can give a metal moments that are too large, or that the real one lacks, and can choose the wrong order."], "structure": {"cell": {"a": 4.308, "b": 6.095, "c": 12.916}, "sites": [["Ta", "4g", 0, 0.2486, 0], ["Ta", "8l", 0, 0.2505, 0.333], ["Mn", "2b", 0, 0.5, 0.5], ["Mn", "4i", 0, 0, 0.1666], ["Mn", "4j", 0.5, 0, 0.3337], ["Fe", "2c", 0.5, 0.5, 0]], "relaxed_in": "r²SCAN", "starting_structure": "a calculated one from the Alexandria database"}, "values": {"plasma_frequency_eV": 3.38, "rms_fermi_velocity_1e5_m_per_s": 3.61, "resistivity_times_mean_free_path_1e-16_ohm_m2": 19.2, "lowest_plasma_frequency_eV": 3.34, "highest_plasma_frequency_eV": 3.44, "resistivity_times_mean_free_path_along_best_axis_1e-16_ohm_m2": 17.7, "resistivity_times_mean_free_path_along_worst_axis_1e-16_ohm_m2": 21.6}, "ground_state": {"method": "r²SCAN", "program": "dft", "energy_above_hull_meV_per_atom": 21, "magnetic_order": "antiferromagnetic"}, "notes_on_the_results": {"notes": ["The plasma frequency is 3.44 eV along a, 3.37 along b and 3.34 along c, with a root mean square of 3.38. On their own k-mesh, these sums have 0.47 states per eV and atom at the Fermi level.", "The resistivity times λ is 17.7 × 10⁻¹⁶ Ω m² along b, 18.8 along a and 21.6 along c, with a harmonic mean of 19.2."]}, "run_times": {"this_property": ["r²SCAN single point with band energies, 31 runs (24 atoms, 288 k-points, spin-polarised): from 1.9 min (bands at 168 k-points) to 4.3 min (bands at 273 k-points) on 16 vCPUs (AMD EPYC), summing to 1.7 h.", "BoltzTraP2, band interpolation and Boltzmann transport, 4 runs (24 atoms): from 4 s (20 bands, 72 irreducible k-points) to 13 s (24 bands, 1,171 irreducible k-points) on 4 vCPUs (AMD EPYC), summing to 30 s.", "BoltzTraP2, band interpolation and Boltzmann transport (24 atoms, 24 bands, 3,818 irreducible k-points): 56 s on 32 vCPUs (AMD EPYC).", "Together these used 28 vCPU-hours."]}}